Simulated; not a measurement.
{"formula": "MgTi5N6", "space_group": "C2/m", "property": "electric field gradients and quadrupole couplings", "method": {"name": "r²SCAN", "program": "dft", "known_error": "In our tests on 74 crystals, 83 quadrupole couplings of various elements lay typically 10% from the measured ones, and within 25% four times in five, though small ones can be far off."}, "notes": ["The gradients are for atoms at rest. Vzz is the tensor's principal value of largest size. A coupling is the size of eQVzz/h, for the isotope's tabulated quadrupole moment Q (Stone, IAEA, INDC(NDS)-0833, 2021). A site's number counts its element's sites in the structure's order."], "caution": "Some of these results are doubtful; see the notes after them.", "structure": {"cell": {"a": 5.19, "b": 8.975, "c": 5.194, "beta": 109.62}, "sites": [["Mg", "2a", 0, 0, 0], ["Ti", "2d", 0, 0.5, 0.5], ["Ti", "4g", 0, 0.3345, 0], ["Ti", "4h", 0, 0.1631, 0.5], ["N", "4i", 0.2512, 0, 0.7516], ["N", "8j", 0.2479, 0.3323, 0.7457]], "relaxed_in": "r²SCAN", "starting_structure": "a calculated one from the Alexandria database"}, "values": {"sites": {"Mg": {"Vzz_1e21_V_per_m2": -0.09, "asymmetry": 0.36, "isotope": "25Mg", "quadrupole_coupling_size_MHz": 0.448, "highest_NQR_line_MHz": 0.131}, "Ti1": {"Vzz_1e21_V_per_m2": 1.02, "asymmetry": 0.82, "isotope": "49Ti", "quadrupole_coupling_size_MHz": 6.1, "highest_NQR_line_MHz": 1.21}, "Ti2": {"Vzz_1e21_V_per_m2": 0.77, "asymmetry": 0.48, "isotope": "49Ti", "quadrupole_coupling_size_MHz": 4.61, "highest_NQR_line_MHz": 0.964}, "Ti3": {"Vzz_1e21_V_per_m2": 1.05, "asymmetry": 0.1, "isotope": "49Ti", "quadrupole_coupling_size_MHz": 6.28, "highest_NQR_line_MHz": 1.34}, "N1": {"Vzz_1e21_V_per_m2": 0.13, "asymmetry": 0.37, "Vzz_axis": "along b", "isotope": "14N", "quadrupole_coupling_size_MHz": 0.066, "highest_NQR_line_MHz": 0.055}, "N2": {"Vzz_1e21_V_per_m2": -0.48, "asymmetry": 0.18, "Vzz_axis": "along its bonds to Mg and Ti", "isotope": "14N", "quadrupole_coupling_size_MHz": 0.239, "highest_NQR_line_MHz": 0.19}}}, "ground_state": {"method": "r²SCAN", "program": "dft", "energy_above_hull_meV_per_atom": 0, "magnetic_order": "none"}, "notes_on_the_results": {"notes": ["At N1, a coarser mesh of k-points changes the gradient by 16%.", "By Löwdin's projections, N1's p orbital along the axis of Vzz holds 1.45 electrons, and the two across it 1.47 each on average; N2's p orbital along the axis of Vzz holds 1.50 electrons, and the two across it 1.45 each on average. These counts move charge from anions to cations, so they compare only between sites with like neighbours, and to about 0.03 electron. In our tests an imbalance of under 0.2 electron followed the gradient poorly.", "At Mg, Ti1, Ti2 and Ti3, a coarser mesh of k-points may change the gradient by up to a quarter, or by 0.04 × 10²¹ V/m² where it is small.", "Where the asymmetry is near 1, Vzz's sign and axis say little."]}, "run_times": {"this_property": ["r²SCAN single point with electric field gradients, 2 runs (12 atoms): 10 s (768 k-points) and 17 s (12×12×12 k-mesh) on 16 vCPUs (AMD EPYC).", "r²SCAN single point (12 atoms, 768 k-points): 14 s on 16 vCPUs (AMD EPYC).", "Together these used 11 vCPU-minutes."]}}